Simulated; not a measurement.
{"material": "amorphous SiO₂/largely crystalline HfO₂ with an oxide layer of 50% Mg and 50% V, at 3.6×10¹⁴ cations/cm²", "family": "thinner and thicker dipole layers between amorphous silica and largely crystalline hafnia", "design": {"dopant": "V", "codopant": "Mg", "share": 50, "cations": 4}, "added_cations_1e14_per_cm2": {"Mg": 1.81, "V": 1.81}, "method": "Learned potentials made this structure. NEP89 quenched the two films, and PET-MAD relaxed them, and then, with every mass set to 25 u, melted the middle of the stack at 5000 K, held it at 3200 K for 4.5 ps, cooled it to 1400 K in 9 ps and then to 100 K, and relaxed it. r²SCAN at 500 eV (PAW, Γ point, dipole correction) then relaxed it for up to 12 steps, towards 0.12 eV/Å. Atoms tagged 0 stayed where the potentials put them, and those tagged 2 moved as one body. The undoped stacks' and crystalline oxides' values were calculated beforehand in the DFT code, with the same PAW files. A threshold shift is the vacuum step of a blank, which is the same stack with a layer of HfO₂, less this stack's. The blank's layer has as many cations as this one. What HSE06 adds to the blank is taken from a blank with eight. No cell was tested for whether bonds still join the silica to the hafnia.", "check_against_measurements": "At this dose the method failed its check. With La, Al and Y, mean shifts from the blank were 0.165 V off, where predicting no shift gives 0.166, though the three came out in the measured order. From the stack with no layer, which wasn't the check's zero, they were 0.05 V off. The measured values were interpolated or scaled from other doses, and the other elements and quantities are unchecked at this one. Measured with Mg alone, in other stacks: −0.2 V (Ritzenthaler et al., ICICDT 2015) and −0.5 V (Sato et al., VLSI Symposium 2008), both at unknown doses. No measured shift was compared for V.", "limits": "There is no silicon channel, gate metal or fixed charge, and the layer was put at the interface by hand. The potentials have no explicit long-range electrostatics. PET-MAD's energies favour large dipoles more than r²SCAN's do, so it probably exaggerates differences between layers. The slab's free faces can set its gap. The melt's height is fixed by an assumed volume for each oxide, which the added thickness mostly repeats.", "note": "This is one small glass. Its step scatters from glass to glass by 0.6 to 1.2 V, depending on the layer, so only the mean of many is a prediction. A state's shares are as the DFT code divides it among the atoms, and another division would give other shares.", "zero_of_the_shifts": "The blank only adds HfO₂ to HfO₂, which should shift nothing, yet its vacuum step lies 0.21 ± 0.05 V from that of the stack with no layer, for an unknown cause. So the zero of these shifts is unsure by about that much, and those from the blank were mostly more negative than the measured ones. This layer's mean shift is negative from the blank and positive from the stack with no layer, so the calculation doesn't show which way it moves a threshold.", "threshold_shift_of_all_cells_V": {"mean": -0.188, "standard_error": 0.069, "cells": 125, "mean_from_the_stack_with_no_layer": 0.022}, "r2SCAN": {"vacuum_step_hafnia_less_silica_eV": -1.992, "slab_gap_eV": 1.339, "highest_filled_state_shares": {"Si": 0.03, "O": 0.95, "Hf": 0.01, "V": 0.0, "Mg": 0.0}, "lowest_empty_state_shares": {"Si": 0.01, "O": 0.25, "Hf": 0.01, "V": 0.72, "Mg": 0.0}, "threshold_shift_V": 0.811, "largest_force_left_eV_per_angstrom": 0.079, "dopants": {"Mg": {"effective_coordination_number": 3.21, "oxygen_bond_angstrom": 2.028, "share_of_its_oxygens_on_Si": 0.86, "share_of_its_oxygens_on_Hf": 0.14}, "V": {"effective_coordination_number": 4.11, "oxygen_bond_angstrom": 1.758, "share_of_its_oxygens_on_Si": 0.2, "share_of_its_oxygens_on_Hf": 0.7}}, "Si_O_Si_bridges": 44, "oxygens_on_one_Si": 8, "O_O_bonds": 0}, "structure_from_the_learned_potentials": {"cell_angstrom": [10.5, 10.5, 28.0], "elements": "Si O O O O O O O O O Si Si O Si O O O O O Si O O Si Si Si O O Si O O O O O Si Si Si Si O O O Si O Si O O Si O Si O O O O O O O Si Si O O Si O Si Si O O Si O O O O O Si Hf Hf O Hf Hf O O O Hf O Hf O O O O O O O O O O O Hf Hf O O O O O O O O O O O Hf O O O Hf O Hf Hf O Hf O O Hf O Hf Hf O O Hf O O Hf O O Hf Hf O Hf O O O Hf O Hf O O Hf V Mg Mg V O O O O O O O", "tags": "01001000000011111010000110011010001111010101011010101011001001100001111011121212221222222221112211222112122112121211121212221112211121211112122111111111111", "positions_angstrom": [[1.001, 0.464, 6.358], [1.042, 9.46, 10.131], [0.733, 9.462, 5.731], [10.414, 1.648, 6.017], [3.71, 0.587, 12.508], [9.079, 9.995, 8.695], [3.467, 5.588, 7.57], [7.79, 6.24, 5.37], [2.524, 7.428, 5.745], [0.857, 7.606, 7.683], [3.625, 1.691, 6.822], [9.263, 5.832, 5.953], [9.98, 3.447, 11.198], [4.443, 1.956, 11.908], [7.735, 3.817, 12.399], [8.893, 4.247, 17.03], [1.261, 7.676, 14.522], [1.061, 4.887, 7.92], [0.033, 1.427, 12.954], [0.24, 6.236, 8.313], [2.949, 3.075, 7.308], [9.174, 3.035, 8.05], [0.988, 7.881, 6.08], [0.514, 6.122, 11.452], [2.44, 3.754, 11.198], [4.939, 6.402, 5.422], [7.831, 2.153, 5.992], [0.142, 1.992, 11.475], [9.702, 8.948, 13.175], [4.55, 7.909, 7.502], [4.613, 1.661, 10.322], [6.599, 3.22, 8.05], [0.977, 0.293, 7.964], [2.572, 4.368, 8.183], [8.792, 4.513, 11.402], [0.086, 10.394, 9.279], [0.718, 8.5, 13.2], [7.258, 9.128, 10.553], [10.41, 6.859, 5.36], [3.78, 6.507, 15.509], [3.802, 6.824, 6.537], [7.487, 2.369, 10.264], [9.294, 2.764, 6.426], [8.175, 4.758, 9.891], [5.089, 1.95, 6.154], [5.778, 8.525, 10.894], [2.925, 4.196, 9.728], [7.906, 3.385, 9.027], [1.716, 2.309, 11.113], [3.947, 0.714, 8.055], [5.866, 2.093, 12.567], [9.305, 6.053, 7.577], [10.137, 1.12, 10.23], [6.349, 5.993, 7.532], [0.276, 6.332, 9.888], [7.327, 2.297, 11.895], [7.565, 9.588, 9.026], [6.233, 4.165, 5.595], [1.803, 9.733, 12.988], [6.339, 5.727, 5.925], [6.504, 0.295, 8.8], [4.965, 0.469, 9.281], [3.054, 10.382, 13.861], [2.498, 0.951, 5.91], [7.126, 8.416, 8.007], [6.422, 2.822, 6.463], [9.533, 4.225, 5.7], [1.12, 7.482, 12.027], [5.616, 7.256, 9.855], [3.71, 3.376, 12.13], [4.578, 9.608, 10.206], [5.906, 7.376, 8.237], [1.781, 2.664, 18.562], [10.384, 0.279, 17.183], [7.314, 10.244, 14.973], [8.825, 7.079, 22.211], [1.901, 8.021, 18.537], [1.821, 8.333, 20.627], [3.629, 1.69, 18.704], [1.824, 0.358, 20.822], [3.574, 9.745, 21.11], [5.323, 8.333, 20.629], [5.314, 2.795, 18.422], [0.077, 5.929, 22.635], [3.573, 3.122, 22.582], [8.824, 5.606, 20.825], [0.074, 8.369, 22.583], [5.322, 3.082, 20.625], [7.07, 3.121, 22.581], [7.073, 8.371, 22.586], [3.575, 0.682, 22.635], [3.238, 0.772, 15.131], [3.464, 4.223, 19.024], [2.449, 8.987, 16.731], [3.574, 4.494, 21.11], [0.074, 9.744, 21.113], [6.586, 5.718, 16.162], [7.058, 1.689, 18.68], [0.074, 3.121, 22.58], [7.073, 0.682, 22.64], [1.824, 3.084, 20.625], [7.035, 9.469, 18.945], [7.04, 4.287, 18.805], [3.574, 5.931, 22.638], [8.982, 6.647, 17.034], [8.823, 8.333, 20.629], [5.326, 0.358, 20.821], [3.651, 0.291, 17.136], [1.693, 6.648, 16.904], [5.323, 5.608, 20.822], [8.735, 1.46, 16.824], [7.073, 9.744, 21.115], [1.776, 1.066, 17.269], [1.825, 7.078, 22.209], [5.355, 8.195, 18.538], [8.094, 1.037, 12.44], [7.088, 0.169, 17.052], [8.823, 0.357, 20.826], [8.799, 9.392, 17.115], [5.324, 1.829, 22.209], [0.157, 6.893, 18.882], [8.824, 1.829, 22.21], [5.323, 7.079, 22.211], [7.072, 5.932, 22.635], [0.078, 4.209, 19.029], [9.142, 0.194, 13.921], [0.082, 0.021, 15.278], [0.074, 0.682, 22.636], [1.825, 1.831, 22.209], [7.033, 6.933, 18.523], [0.256, 9.401, 18.806], [8.886, 8.08, 18.535], [7.072, 4.495, 21.11], [3.778, 6.887, 18.405], [0.075, 4.494, 21.11], [4.865, 3.96, 16.882], [5.369, 9.233, 16.828], [9.521, 5.817, 12.038], [0.111, 5.424, 17.468], [1.826, 5.609, 20.819], [8.73, 2.78, 18.474], [3.57, 8.372, 22.581], [8.823, 3.083, 20.627], [3.431, 5.193, 17.236], [7.526, 5.53, 17.407], [5.882, 9.087, 14.246], [2.631, 9.791, 11.04], [2.724, 7.788, 15.446], [5.376, 1.312, 16.901], [10.43, 1.723, 18.755], [1.602, 4.979, 11.822], [5.558, 8.422, 12.442], [1.714, 4.059, 17.022], [3.734, 8.924, 14.384], [3.596, 9.449, 18.944]]}, "structure_after_r2SCAN": {"cell_angstrom": [10.5, 10.5, 28.0], "elements": "Si O O O O O O O O O Si Si O Si O O O O O Si O O Si Si Si O O Si O O O O O Si Si Si Si O O O Si O Si O O Si O Si O O O O O O O Si Si O O Si O Si Si O O Si O O O O O Si Hf Hf O Hf Hf O O O Hf O Hf O O O O O O O O O O O Hf Hf O O O O O O O O O O O Hf O O O Hf O Hf Hf O Hf O O Hf O Hf Hf O O Hf O O Hf O O Hf Hf O Hf O O O Hf O Hf O O Hf V Mg Mg V O O O O O O O", "tags": "01001000000011111010000110011010001111010101011010101011001001100001111011121212221222222221112211222112122112121211121212221112211121211112122111111111111", "positions_angstrom": [[1.001, 0.464, 6.358], [1.008, 9.494, 10.166], [0.733, 9.462, 5.731], [10.414, 1.648, 6.017], [3.721, 0.65, 12.444], [9.079, 9.995, 8.695], [3.467, 5.588, 7.57], [7.79, 6.24, 5.37], [2.524, 7.428, 5.745], [0.857, 7.606, 7.683], [3.625, 1.691, 6.822], [9.263, 5.832, 5.953], [9.989, 3.475, 11.236], [4.487, 2.0, 11.865], [7.719, 3.876, 12.38], [9.128, 4.363, 16.935], [1.385, 7.724, 14.508], [1.061, 4.887, 7.92], [0.175, 1.434, 12.899], [0.24, 6.236, 8.313], [2.949, 3.075, 7.308], [9.174, 3.035, 8.05], [0.988, 7.881, 6.08], [0.537, 6.142, 11.447], [2.484, 3.794, 11.18], [4.939, 6.402, 5.422], [7.831, 2.153, 5.992], [0.188, 2.03, 11.426], [9.786, 8.97, 13.215], [4.55, 7.909, 7.502], [4.64, 1.707, 10.281], [6.599, 3.22, 8.05], [0.977, 0.293, 7.964], [2.572, 4.368, 8.183], [8.804, 4.55, 11.394], [0.076, 10.414, 9.272], [0.805, 8.526, 13.187], [7.272, 9.142, 10.555], [10.41, 6.859, 5.36], [3.983, 6.617, 15.437], [3.802, 6.824, 6.537], [7.506, 2.371, 10.268], [9.294, 2.764, 6.426], [8.194, 4.764, 9.879], [5.089, 1.95, 6.154], [5.792, 8.544, 10.902], [2.971, 4.247, 9.72], [7.906, 3.385, 9.027], [1.748, 2.363, 11.034], [3.947, 0.714, 8.055], [5.908, 2.062, 12.541], [9.305, 6.053, 7.577], [10.147, 1.179, 10.184], [6.349, 5.993, 7.532], [0.287, 6.35, 9.887], [7.368, 2.339, 11.9], [7.565, 9.588, 9.026], [6.233, 4.165, 5.595], [1.879, 9.758, 12.957], [6.339, 5.727, 5.925], [6.504, 0.295, 8.8], [4.974, 0.483, 9.273], [3.124, 10.446, 13.811], [2.498, 0.951, 5.91], [7.126, 8.416, 8.007], [6.422, 2.822, 6.463], [9.533, 4.225, 5.7], [1.165, 7.492, 12.022], [5.617, 7.28, 9.86], [3.754, 3.414, 12.11], [4.593, 9.639, 10.22], [5.906, 7.376, 8.237], [1.999, 2.79, 18.479], [10.603, 0.397, 17.114], [7.478, 10.316, 14.944], [9.057, 7.198, 22.126], [2.13, 8.127, 18.465], [2.053, 8.453, 20.541], [3.841, 1.807, 18.632], [2.056, 0.478, 20.736], [3.806, 9.865, 21.025], [5.556, 8.453, 20.543], [5.522, 2.91, 18.339], [0.309, 6.049, 22.549], [3.806, 3.242, 22.496], [9.056, 5.726, 20.74], [0.306, 8.488, 22.498], [5.554, 3.202, 20.54], [7.302, 3.241, 22.495], [7.305, 8.491, 22.501], [3.807, 0.802, 22.55], [3.403, 0.842, 15.067], [3.702, 4.341, 18.937], [2.642, 9.096, 16.671], [3.806, 4.614, 21.025], [0.306, 9.863, 21.028], [6.841, 5.81, 16.044], [7.276, 1.82, 18.614], [0.307, 3.24, 22.494], [7.305, 0.801, 22.554], [2.056, 3.203, 20.54], [7.237, 9.592, 18.861], [7.277, 4.426, 18.709], [3.807, 6.051, 22.552], [9.216, 6.77, 16.938], [9.055, 8.453, 20.543], [5.558, 0.477, 20.736], [3.849, 0.403, 17.064], [1.924, 6.76, 16.837], [5.555, 5.728, 20.736], [8.945, 1.574, 16.742], [7.306, 9.864, 21.03], [1.985, 1.2, 17.197], [2.058, 7.198, 22.123], [5.574, 8.308, 18.451], [8.206, 1.14, 12.482], [7.292, 0.283, 16.986], [9.055, 0.477, 20.74], [9.018, 9.512, 17.058], [5.557, 1.949, 22.123], [0.38, 7.002, 18.8], [9.056, 1.949, 22.125], [5.555, 7.199, 22.126], [7.304, 6.052, 22.55], [0.308, 4.328, 18.944], [9.3, 0.262, 13.907], [0.289, 0.098, 15.22], [0.307, 0.801, 22.55], [2.057, 1.95, 22.123], [7.254, 7.054, 18.408], [0.487, 9.514, 18.728], [9.113, 8.181, 18.45], [7.304, 4.614, 21.025], [4.012, 6.996, 18.322], [0.307, 4.614, 21.024], [5.107, 4.077, 16.798], [5.569, 9.318, 16.723], [9.544, 5.846, 12.036], [0.337, 5.533, 17.378], [2.059, 5.728, 20.733], [8.949, 2.901, 18.384], [3.802, 8.492, 22.495], [9.055, 3.203, 20.541], [3.668, 5.298, 17.142], [7.769, 5.65, 17.301], [5.997, 9.163, 14.245], [2.64, 9.87, 10.993], [2.87, 7.854, 15.399], [5.58, 1.414, 16.841], [10.643, 1.844, 18.683], [1.628, 4.998, 11.821], [5.609, 8.455, 12.458], [1.948, 4.175, 16.94], [3.824, 8.998, 14.326], [3.825, 9.566, 18.864]]}, "run_times": ["melt and quench of 2 cells with the learned potential PET-MAD, 64 runs (155 atoms): 1,816 to 5,618 s each on 4 vCPUs (AMD EPYC, Intel Xeon).", "r²SCAN relaxation, 128 runs (155 atoms): 90 to 798 s each on 16 vCPUs (AMD EPYC, Intel Xeon).", "HSE06 single point, 4 runs (155 atoms): 434 to 780 s each on 16 vCPUs (AMD EPYC)."]}